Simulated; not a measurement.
{"formula": "TmMoO4F", "space_group": "C2/m", "property": "point defect", "of": {"defect": "Dy on Tm's site"}, "method": {"name": "HSE06 supercell at one k-point, with the atoms held where r²SCAN left them after a search in PBEsol, and corrected for its size, with the 4f electrons of Dy held in the core, as many as Dy³⁺ has", "program": "VASP 6.6.1, with our DFT code for the band gap and the permittivities, and pydefect 0.10.1 for the correction", "known_error": "This sort of defect wasn't checked systematically, but donors' levels deeper than 0.1 eV were 0.3 eV from measured ones on average, and anion vacancies' 0.5 eV; any level at which the 4f shell of Dy gains or loses an electron is missing, and so is any charge that needs one."}, "notes": ["Charges from +2 to −2 were calculated, in a supercell of 56 atoms whose images lie 9.7 Å apart. There, at one mean-value k-point, away from Γ, VASP relaxed 15 defect structures with PBEsol, and then, with r²SCAN, the best at each charge that the defect held. A relaxation stops, often at its first step in the second functional, once it is predicted to gain under 4 meV more in the first or 8 meV in the second, and that gain is counted. One that runs out of steps may have up to 50 meV left. The size correction (after Kumagai and Oba) uses a static permittivity of 7.5 to 9.8 by axis.", "An electron that might trap itself beside it wasn't sought.", "The remaining notes are on the crystal's structure and ground state.", "Tm is calculated as trivalent, with its 4f electrons held in the core, so their moment and levels are left out. Its PAW file is pslibrary's, regenerated with an added f projector that was set by agreement with VASP.", "Tm's empty 4f level may really lie below the conduction band, and narrow the gap.", "The gap in r²SCAN is usually too narrow, unless a real 4f level lies inside it."], "caution": "Some of these results are doubtful; see the notes after them.", "values": {"stable_charges": null, "transition_levels": null}, "structure": {"cell": {"a": 9.344, "b": 7.185, "c": 6.868, "beta": 108.5}, "sites": [["Tm", "4i", 0.2017, 0, 0.1052], ["Mo", "4i", 0.3475, 0, 0.7195], ["O", "4i", 0.2605, 0, 0.4548], ["O", "4i", 0.4563, 0, 0.2215], ["O", "8j", 0.2094, 0.3082, 0.158], ["F", "4i", 0.0128, 0, 0.8287]], "relaxed_in": "r²SCAN", "starting_structure": "a calculated one from the Open Quantum Materials Database"}, "ground_state": {"method": "r²SCAN", "program": "our DFT code", "energy_above_hull_meV_per_atom": 28, "magnetic_order_without_4f_moments": "none"}, "notes_on_the_results": {"notes": ["VASP then ran HSE06 on two of the defect's structures and on the perfect cell, with the atoms held. Those are the states that were stable in r²SCAN or might become so, and the hybrid hasn't tested any other charge. The valence-band top is the perfect cell's highest level, moved by r²SCAN's step from its k-point to the true top, and the gap of 5.2 eV is HSE06's by our DFT code. The 4f electrons of Tm are held in the core, so any band edge, level or trapping that they would bring is left out.", "Its levels in HSE06 aren't settled, since the study in r²SCAN, with self-interaction taken out, traps a hole on it, and the hybrid binds it less than that study does, and by under 0.6 eV if at all, on a structure from that study.", "Counting from the valence-band top, the study from r²SCAN's energies, in the same gap, has (+1/0) at 0.86 eV. That study's energy at a charge of +1 isn't plain r²SCAN's, whose self-interaction tends to spread a carrier. The trapped hole's energy is taken from its orbital, as calculated in the same structure without that carrier. Not all of that study's levels are settled.", "These further numbers aren't settled. By HSE06's own states, at +1 and 0, (+1/0) lies 0.48 eV inside the valence band, and the charge is 0 throughout the gap.", "The remaining notes are on the crystal's structure and ground state.", "The crystal lies 28 meV per atom above another structure of this formula, one from the Materials Project in space group P2_1/c."]}, "run_times": {"this_property": ["Our DFT code, r²SCAN single point (14 atoms, 48 k-points): 11 s on 4 vCPUs (Intel Xeon).", "Our DFT code, HSE06 single point with band energies (14 atoms, 30 k-points, bands at 3 k-points): 58 s on 16 vCPUs (Intel Xeon).", "Our DFT code, r²SCAN single point with band energies (14 atoms, 105 k-points, bands at 4 k-points): 32 s on 4 vCPUs (Intel Xeon).", "Our DFT code, r²SCAN DFPT Γ-point phonons, permittivity and Born charges with their ground state (14 atoms, 48 k-points): 4.7 min on 16 vCPUs (AMD EPYC).", "pydefect, finite-size charge corrections, 20 runs: 2 to 6 s each on 4 vCPUs, summing to 62 s.", "Its runs, timed or not, include those on the perfect crystal, and the semilocal search for the defect's structures."]}}